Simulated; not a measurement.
{"formula": "YMnF5", "space_group": "C2/c", "property": "lattice thermal conductivity", "of": {"temperature_K": 600}, "method": {"name": "the phonons' Boltzmann equation with three-phonon, four-phonon and isotope scattering but none by spins, and wave-like tunnelling between branches, on forces from r²SCAN+U", "program": "The DFT code, phono3py 4.13 and FourPhonon 1.3, with our own scripts for the force constants", "known_error": "In our tests near 300 K, some in PBEsol, crystals that were too anharmonic for this method or had imaginary modes came out at 0.3 to 4 times the measured value."}, "notes": ["The crystal is taken as perfectly ordered, and any mixing of its elements on one kind of site, as in a solid solution, would usually lower the conductivity, and greatly if their masses differ widely.", "The forces are those of the antiferromagnetic state that was calculated, at 0 K. Heat that the spins carry is left out, and so is their scattering of phonons. That scattering would lower the lattice's part, above all where the spins are disordered. In our test at 300 K, MnF₂, MnO and MnTe, and NiO and Fe₂O₃ with a U, came out at 0.7 to 1.4 times their measured conductivities, but Cr₂O₃ at 3.4 times.", "An element's sites are numbered in the order in which the structure lists them.", "Wavevectors q are in the reciprocal axes of the conventional cell.", "The remaining notes are on the crystal's structure and ground state.", "In our tests on five chlorides and bromides, the gap in r²SCAN with a U was up to 1.5 eV too narrow. We have tested no fluoride, whose gap may be several eV too narrow.", "r²SCAN+U can choose the wrong magnetic order, or give one to a crystal that really has none."], "caution": "Some of these results are doubtful; see the notes after them.", "structure": {"cell": {"a": 9.132, "b": 6.852, "c": 7.591, "beta": 113.96}, "sites": [["Y", "4e", 0, 0.4493, 0.25], ["Mn", "4a", 0, 0, 0], ["F", "4e", 0, 0.1238, 0.25], ["F", "8f", 0.009, 0.3187, 0.963], ["F", "8f", 0.245, 0.0287, 0.6288]], "relaxed_in": "r²SCAN+U (U = 1.7 eV on Mn)", "starting_structure": "a calculated one from the Alexandria database"}, "values": {"conductivity_W_per_m_K": null}, "ground_state": {"method": "r²SCAN+U", "program": "dft", "energy_above_hull_meV_per_atom": 70, "magnetic_order": "antiferromagnetic"}, "notes_on_the_results": {"notes": ["The conductivity isn't settled, since at 600 K the calculated widths of its phonons are on average 20.1% of their frequencies, counting none as over 100%, and we trust this perturbation theory only up to 8%. Without four-phonon scattering, whose calculated rates are unsure once they are so high, the mean width would be 10.8%. The fitted force constants give no imaginary phonon.", "The solution itself came to 1.37 W/(m K), as a mean over directions. That and the figures below may be far off, and count as no values. In our tests, crystals that were too anharmonic mostly came out at 0.4 to 0.9 times their measured conductivities, but CuI at 4 times. The force constants were fitted to the forces in 100 randomly displaced supercells, with Born charges found by perturbation theory with PBEsol+U, on the crystal as relaxed in that, with a U of 3.9 eV on Mn.", "By direction, the solution came to 1.75 W/(m K) along a, 1.00 along b and 1.25 along c, and its principal values are 1.00, 1.25 and 1.86. The lowest lies along b.", "The heat capacity is 2.58 MJ/(m³ K). In displacements as large as classical thermal motion's, the cubic forces are 29% of the harmonic ones. The strongest bonds set that figure, which says little of a loosely held atom. Over all the modes, most of which carry little heat, the phonons' widths are on average 20.1% of their frequencies, and would be 10.8% without four-phonon scattering. Four-phonon collisions make 39% of the scattering of those that carry the heat.", "Half of the heat is carried by phonons below 70 cm⁻¹, and nine tenths below 343, in a spectrum that reaches 604. Half is carried by free paths of over 1.1 nm, in modes that hold 2.4% of the heat capacity. Half is carried by phonons that are faster than 2.9 km/s, and half by those that live longer than 0.35 ps. These medians follow whichever modes still carry the heat, so more scattering can raise them.", "By frequency, in steps of 50 cm⁻¹ from zero, the shares of the heat are 37, 25, 9, 6, 6, 5, 2, 2, 2 and 3%, with 3% above 500. By branch, counted from the lowest at each wavevector, the first 6 carry 23, 18, 11, 4, 3 and 1%, and the other 36 together 40%.", "These are the 8 modes with the largest shares of the heat on this mesh of 490 wavevectors, each with its number of equivalent wavevectors, its frequency, speed and lifetime, and their joint share: branch 2 at q = (0, 0, 1/7), ×2, 25 cm⁻¹, 7.1 km/s, 3.7 ps, 4.0%; branch 2 at q = (1/5, 0, −1/7), ×2, 39 cm⁻¹, 4.9 km/s, 3.5 ps, 2.0%; branch 2 at q = (0, 1/7, 1/7), ×4, 28 cm⁻¹, 5.2 km/s, 1.9 ps, 1.9%; branch 1 at q = (1/5, 1/7, −2/7), ×4, 31 cm⁻¹, 5.0 km/s, 2.3 ps, 1.8%; branch 1 at q = (0, 0, 1/7), ×2, 21 cm⁻¹, 3.2 km/s, 7.4 ps, 1.6%; branch 1 at q = (0, 1/7, 1/7), ×4, 27 cm⁻¹, 2.9 km/s, 4.8 ps, 1.6%; branch 1 at q = (1/5, 0, −1/7), ×2, 23 cm⁻¹, 3.1 km/s, 6.5 ps, 1.5%; branch 1 at q = (0, 1/7, 0), ×2, 13 cm⁻¹, 1.8 km/s, 20 ps, 1.5%. The modes nearest Γ also stand for the longer waves that the mesh misses, so their shares, and those of the lowest frequencies, depend on the mesh. The four-phonon rates are sampled at random, so the lifetime and share of a mode that is scattered mostly that way can be far off.", "It would be 48% higher without four-phonon scattering, the same with one isotope of each element, and the same by relaxation times, which treat every collision as resisting the flow. Tunnelling between modes gives 54% of it, or 0.74 W/(m K), which is left out of the shares of the heat above. Our own correction for the longest sound waves, which phono3py's mesh samples poorly, gives 4% of the conductivity. In grains of 100 nm, whose walls scatter every phonon, it is 1.33 W/(m K), or 97% as much. That includes 0.74 W/(m K) of tunnelling, which was calculated again with the walls' scattering added to the modes' widths. Of the heat in those grains, tunnelling aside, half is carried below 73 cm⁻¹ and nine tenths below 369, and the lowest three branches carry 49%. With tunnelling, the conductivity within such a grain is 1.70 W/(m K) along a, 0.97 along b and 1.21 along c. Tunnelling isn't calculated again for the mean values without four-phonon scattering and with one isotope of each element, but is held at 0.74 W/(m K).", "By the fitted force constants, the lowest optical mode at Γ is 47 cm⁻¹, with 99% of its kinetic energy on F (56% on F3 and 23% on F1); and the lowest mode of the waves that double the cell, at q = (1/2, 1/2, 0), is 32 cm⁻¹, with 100% of its kinetic energy on F (53% on F3 and 31% on F1). Under 40 cm⁻¹ the fit can be off by tens of cm⁻¹, and can hide a weak instability. A mode can be low because its atoms are heavy, so these shares needn't show which atom is held most loosely.", "At 600 K its phonons are strongly damped. Heat then also shifts their frequencies, which is left out, and can change the value by a third or more.", "A separate calculation of its harmonic spectrum, by frozen waves, found no imaginary mode at its own wavevectors."]}, "run_times": {"this_property": ["Drawing of randomly displaced supercells: 2 s on 4 vCPUs (AMD EPYC).", "r²SCAN+U single point, 102 runs (spin-polarised): from 11 s (56 atoms, 4 k-points) to 45 s (70 atoms, 9 k-points) on 16 vCPUs (AMD EPYC), summing to 34 min.", "r²SCAN+U single point, 2 runs (42 atoms, 4 k-points, spin-polarised): 23 to 25 s each on 4 vCPUs (AMD EPYC).", "PBEsol+U single point (14 atoms, 48 k-points, spin-polarised): 11 s on 4 vCPUs (AMD EPYC).", "PBEsol+U single point (14 atoms, 192 k-points, spin-polarised): 14 s on 16 vCPUs (AMD EPYC).", "PBEsol+U relaxation (14 atoms, 48 k-points, spin-polarised, 5 steps): 11 s on 16 vCPUs (AMD EPYC).", "PBEsol+U single point with band energies, 2 runs (14 atoms, 192 k-points, spin-polarised): 15 s (bands at 36 k-points) and 21 s (bands at 169 k-points) on 16 vCPUs (AMD EPYC).", "PBEsol+U DFPT permittivity and Born charges with their ground state (14 atoms, 48 k-points, further k-points of its own for the field's response, spin-polarised): 36 s on 16 vCPUs (AMD EPYC).", "phono3py and FourPhonon, phonon Boltzmann transport with three-phonon scattering and randomly sampled four-phonon processes, after a fit of force constants to given forces (14 atoms, 490 three-phonon q-points): 5.3 min on 16 vCPUs (AMD EPYC).", "Together these used 11 vCPU-hours."]}}